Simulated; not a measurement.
{"formula": "SiP2", "space_group": "Pa-3", "property": "surface energy and work function", "of": {"face": "(1 1 0)", "termination": "P, with Si2P2 at 0.88 Å beneath it as cut"}, "method": {"name": "r²SCAN on a slab", "program": "dft", "known_error": "In our r²SCAN tests, work functions were 0.2 eV too low on average and up to 0.7 (37 faces of 16 crystals), and five elements' mean surface energies within 21% of measurement; compounds' are untested."}, "notes": ["The surface stress is rough: in our test on one face of a metal, it went from 0.8 to 1.9 N/m with the mesh and the thickness.", "The cut breaks 17.3 Si–P (2.41 Å) bonds per nm², for the two new faces together.", "The slab is bare and stoichiometric. A learned potential (PET-OMat) chose its cut and starting positions, from which r²SCAN relaxed it. A reconstruction may have been missed, and no other thickness was tried.", "The remaining notes are on the crystal's structure and ground state.", "A real form can lie above another if it is made at high pressure or temperature. DFT can also misrank two forms, as r²SCAN puts rutile above anatase, and hcp Co above bcc."], "caution": "The crystal's structure or ground state is in some doubt; see the notes after the results.", "values": {"surface_energy_J_per_m2": 1.12, "work_function_eV": 4.85, "tensile_surface_stress_averaged_over_directions_N_per_m": 1.2, "outer_atoms_move_out_from_slab_middle_A": {"P": 0.17}}, "structure": {"cell": {"a": 5.725}, "sites": [["Si", "4a", 0, 0, 0], ["P", "8c", 0.3914, 0.3914, 0.3914]], "relaxed_in": "r²SCAN", "starting_structure": "a measured one from the Crystallography Open Database", "slab": {"atoms": 36, "thickness_A": 12.1, "surface_cell": {"a": 5.73, "b": 8.1, "gamma": 90.0}}}, "ground_state": {"method": "r²SCAN", "program": "dft", "energy_above_hull_meV_per_atom": 14, "magnetic_order": "none"}, "notes_on_the_results": {"notes": ["Another cut of this face gives 0.99 J/m², as the mean of its two sides.", "The remaining notes are on the crystal's structure and ground state.", "The crystal lies 14 meV per atom above another structure of this formula, one from the Materials Project in space group Pbam, whose strongest bonds, judged by their lengths, form layers."]}, "run_times": {"this_property": ["The learned potential PET-OMat, first guess at the structure, which DFT may not use (12 atoms): 7 s on 4 vCPUs (AMD EPYC).", "The learned potential PET-OMat, screening and relaxations of candidate slabs, 4 runs: from 86 s (at most 112 atoms, 1 face) to 4.0 min (at most 112 atoms, 8 faces) on 16 vCPUs, summing to 8.4 min.", "r²SCAN relaxation in a fixed cell, 6 runs (cell with vacuum): from 24 s (24 atoms, 49 k-points, 5 steps) to 3.0 min (96 atoms, 15 k-points, 7 steps) on 16 vCPUs (AMD EPYC), summing to 8.3 min.", "r²SCAN single point, 10 runs: from 14 s (12 atoms, 1,200 k-points) to 2.6 min (96 atoms, 28 k-points, cell with vacuum) on 16 vCPUs (AMD EPYC), summing to 8.6 min.", "r²SCAN single point (12 atoms, 980 k-points): 46 s on 4 vCPUs (AMD EPYC).", "Together these used 6.8 vCPU-hours.", "These runs were for 6 cuts of its faces together."]}}